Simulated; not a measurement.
{"formula": "Se2F", "space_group": "P1", "property": "electronic permittivity and Born charges", "method": {"name": "HSE06 perturbation theory, with the ions held, on the structure from r²SCAN+rVV10", "program": "dft", "known_error": "In our tests of HSE06 on 19 crystals without moments, the electronic permittivity was typically 2% from the measured one, and at worst 35% too low."}, "notes": ["The indices and the reflectance, at normal incidence, hold well below the gap and above the vibrations, and the polarisability is by Clausius and Mossotti's relation. A single permittivity is a mean over directions, and the single index and the reflectance follow from the mean electronic permittivity. The principal indices are listed lowest first, and the birefringence is their spread.", "Tensors have x along a and y in the plane of a and b, and a Born tensor is that of the atom at its site's listed position, with a row for each direction of the field. An element's sites are numbered in the structure's order.", "The structure's stability wasn't tested in HSE06.", "The remaining notes are on the crystal's structure and ground state.", "The gap in r²SCAN+rVV10 is typically 20 to 30% too narrow, by our tests."], "caution": "Some of these results are doubtful; see the notes after them.", "values": {"electronic_permittivity": 6.3, "refractive_index": 2.51, "principal_refractive_indices": [1.924, 2.355, 3.105], "birefringence": 1.18, "reflectance_below_the_gap": 0.185, "electronic_polarisability_Å3_per_formula_unit": 10.1, "electronic_permittivity_tensor": [[5.65, -0.39, -0.57], [-0.39, 4.54, 2.03], [-0.57, 2.03, 8.7]], "born_charges_e": [{"site": "Se1", "mean": 0.97, "tensor": [[0.89, -0.23, -1.4], [-0.39, 0.33, 0.54], [-1.23, 0.39, 1.68]]}, {"site": "Se2", "mean": 2.26, "tensor": [[1.52, -1.19, 1.14], [-0.7, 2.66, -0.64], [1.55, -0.16, 2.6]]}, {"site": "Se3", "mean": 0.36, "tensor": [[0.49, 0.21, 1.11], [0.14, 0.46, -0.34], [0.8, -0.58, 0.15]]}, {"site": "Se4", "mean": -0.57, "tensor": [[-0.27, 0.03, 0.7], [0.1, -0.09, -0.55], [0.43, -0.86, -1.36]]}, {"site": "F1", "mean": -1.55, "tensor": [[-1.53, 0.98, -1.08], [0.55, -1.74, 0.69], [-0.56, 0.44, -1.37]]}, {"site": "F2", "mean": -1.46, "tensor": [[-1.09, 0.2, -0.46], [0.3, -1.61, 0.3], [-0.99, 0.75, -1.69]]}]}, "structure": {"cell": {"a": 4.724, "b": 5.588, "c": 6.202, "alpha": 113.95, "beta": 93.83, "gamma": 113.12}, "sites": [["Se", "1a", 0, 0, 0], ["Se", "1a", 0.1832, 0.7511, 0.6529], ["Se", "1a", 0.4754, 0.425, 0.17], ["Se", "1a", 0.7192, 0.2898, 0.4247], ["F", "1a", 0.2853, 0.5592, 0.8175], ["F", "1a", 1.0333, 0.8986, 0.4697]], "relaxed_in": "r²SCAN+rVV10", "starting_structure": "a calculated one from the Alexandria database"}, "ground_state": {"method": "r²SCAN+rVV10", "program": "dft", "energy_above_hull_meV_per_atom": 96, "magnetic_order": "none"}, "notes_on_the_results": {"notes": ["Where the gap without exact exchange is narrow or closed, as it is here, HSE06's electronic permittivity can be far off.", "The remaining notes are on the crystal's structure and ground state.", "The crystal's relaxation moved far from the starting structure."]}, "run_times": {"this_property": ["HSE06 single point (6 atoms, 60 k-points): 21 s on 16 vCPUs (Intel Xeon).", "HSE06 DFPT permittivity and Born charges with their ground state (6 atoms, 60 k-points, 480-point k-mesh for the field's response in a reduced basis, 960-point k-mesh for the sum of the electric susceptibility, 18-point k-mesh for the exact exchange in that response): 13 min on 32 vCPUs (Intel Xeon).", "Together these used 7.0 vCPU-hours."]}}